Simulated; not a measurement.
{"fragment": "H", "formula": "H", "covered_by": "O*, 6 in the cell, or 5.8 a nm²", "face": "Ir(111)", "about": "Part of a network of reactions for the thermal atomic layer deposition of Ir on itself. The slab was cut from the crystal at rev-vdW-DF2's lattice (a = 3.859 Å), and is 11.1 Å thick, with its lowest 67% of atoms held. In rev-vdW-DF2's tests of this slab with Cl, CO and an adatom, a finer k-mesh than the energies' moved an energy of adsorption by up to 0.02 eV (1.0%), a wider cell (where the site was the same) by 0.05 eV (2.3%), and more held layers by 0.06 eV (2.9%), where the percentages are of those energies' mean size.", "method": "Plane-wave PAW DFT in our DFT code. rev-vdW-DF2 made the structures and vibrations, from starts that learned potentials proposed, and r²SCAN+rVV10, optB88-vdW and RPBE are single points on those structures. optB88-vdW is close kin to rev-vdW-DF2, so their agreement shows little. RPBE has no dispersion, so it binds large fragments too weakly, to the slab and to each other. A star marks what is adsorbed. Energies are electronic, with no zero-point energy unless they say so. PET-MAD ran with D3 dispersion. The slab is Ir96, with its lowest 64 atoms held, in a cell of 1.03 nm² by 25 Å, with a dipole correction. Its k-mesh is 2×2 shifted for structures and 3×3 shifted for energies, which are extrapolated from a Gaussian smearing of 0.2 eV. Each energy had a search for lower electronic states. rev-vdW-DF2's also tested for a magnet, and the other methods have spin only where it found one. In a bond or a structure the slab's atoms are marked (s) and the layer's (l), and z is from the slab's highest atom under the layer alone. Atoms count as bonded within 1.22 times the sum of their covalent radii plus 0.1 Å, and hollows of different stacking aren't told apart. Wavenumbers are with the slab held still, so by the reduced mass the stretch of a bond to one of its atoms is too low, by up to about half where that atom is much the lighter. The layer is held still too, so the stretch of a heavy atom's bond to one of its light atoms can be several times too low. The layer's copies are spectators, and whatever the equation names is added to them. Every structure has that same count, which stay whole on the slab but are arranged anew, and its energy is taken against the layer alone, as its own search arranged it, which needn't be the lowest way. What is added can squeeze the spectators into the rest of a small cell, which can cost more than on a wide face at this coverage. Only a metal atom that is added, bare or in a complex, may bond to spectators, and not if one of its ligands is their like. Any other bond to one counts as another species, and so as another step. Whether such a layer would form, or last at a process's temperature, isn't tested here.", "the_layer_alone_in_rev-vdW-DF2": {"copies_by_their_bonds": {"O to 3 Ir": 6}}, "known_errors": ["Against 9 binding energies of H, O and small molecules on Ru, Rh and Ir, derived from measurements, the mean absolute error was 0.33 eV (29% of the mean size) in rev-vdW-DF2, 0.49 (43%) in r²SCAN+rVV10, 0.33 (29%) in optB88-vdW and 0.29 (25%) in RPBE. In rev-vdW-DF2, all of them were too strong. RPBE's error is mostly that of NH₃ and two alkanes, which it binds too weakly or not at all. In rev-vdW-DF2, 7 differences between them of over 0.2 eV (0.61 on average) were 25% off, and 100% had the right sign. So rev-vdW-DF2 missed our pass mark (0.2 eV and 25%, with differences under 50% off and 85% right in sign). Trends between faces are barely tested. No measured case had a halogen, a precursor or a large ligand, or was on Mo or a compound.", "That check is of clean faces. Among spectators only two values were checked, water's binding among O on Ru and CO's barrier to burning among O on Rh (with 0.44 of a layer, against the measured 0.5), and the mean absolute error was 0.18 eV (20% of the mean size) in rev-vdW-DF2, 0.33 (37%) in r²SCAN+rVV10, 0.18 (21%) in optB88-vdW and 0.27 (30%) in RPBE. These are too few for a pass.", "A lower arrangement may exist. A fragment that is no step's reactant has seldom had such a start.", "Of 161 random states and tops on covered faces, a search twice as long from another seed found one lower by over 0.1 eV for 29 (18%), by 1.12 eV at most, and only a higher one for 25. It found one for 1 of the 2 that had none.", "In 14 random cases with no spin in the narrower cells, VASP's r²SCAN+rVV10 gave the saddles' heights over their two ends within 0.008 eV of this program's on average (1.0% of their mean size), and 0.04 eV at worst."], "search": "The learned potential PET-MAD relaxed 56 starts, and then 32 changes to the lowest. Another learned potential relaxed the lowest again. DFT relaxed 5 of the proposed structures.", "reaction": "0.5 H2(g) → H*", "its_energy_eV": {"covered": {"rev-vdW-DF2": -0.5, "r²SCAN+rVV10": -0.62, "optB88-vdW": -0.46, "RPBE": -0.35, "range": "0.27 eV, 56% of their mean size (0.16 eV without RPBE)", "signs": "agree"}, "clean": {"rev-vdW-DF2": -0.5, "r²SCAN+rVV10": -0.62, "optB88-vdW": -0.47, "RPBE": -0.37}}, "rise_from_the_clean_face_eV": {"rev-vdW-DF2": 0.0, "r²SCAN+rVV10": 0.0, "optB88-vdW": 0.01, "RPBE": 0.03, "range": "0.03 eV, of values near zero (0.01 eV without RPBE)", "signs": "too near zero to tell"}, "in_rev-vdW-DF2": {"bonded": "H to 1 Ir", "bonded_on_the_clean_face": "H to 1 Ir", "bonds_to_the_slab_Å": {"H1–Ir(s)": [1.6]}, "bader_charge_e": -0.05, "work_function_eV": {"the_layer_alone": 6.13, "with_it": 6.14}, "wavenumbers_cm-1": "484 491 2123", "to_the_nearest_spectators_Å": ["H1–O(l) 3.08", "H1–O(l) 3.09", "H1–O(l) 3.25"], "structure_Å": "H1 0.00 0.00 1.52; Ir(s) 0.02 0.02 -0.08; O(l) 0.00 -3.07 1.22; O(l) -2.66 1.54 1.22; O(l) 2.80 1.62 1.22"}, "run_times": ["a search for a fragment's layers with the learned potential PET-MAD (114 atoms): 1,346 s on 16 vCPUs (AMD EPYC).", "anneals by molecular dynamics, and relaxations with a learned potential, and not DFT (102 atoms): 136 s on one shared H100.", "relaxations with a learned potential, and not DFT, 2 runs (102 to 103 atoms): 1 s each on one shared H100.", "rev-vdW-DF2 relaxation of a slab in our DFT code, 10 runs (102 to 103 atoms): 68 to 103 s each on 16 vCPUs (AMD EPYC).", "rev-vdW-DF2 single point on a slab in our DFT code, with a search for lower electronic states, 4 runs (102 to 103 atoms): 37 to 447 s each on 16 vCPUs (AMD EPYC).", "a search for a fragment's poses with the learned potential PET-MAD (97 atoms): 74 s on 16 vCPUs (Intel Xeon).", "a search for a fragment's poses among spectators with the learned potential PET-MAD (103 atoms): 110 s on 16 vCPUs (AMD EPYC).", "r²SCAN+rVV10 single point on a slab in our DFT code, with a search for lower electronic states, 2 runs (102 to 103 atoms): 274 to 290 s each on 16 vCPUs (AMD EPYC).", "optB88-vdW single point on a slab in our DFT code, with a search for lower electronic states, 2 runs (102 to 103 atoms): 58 to 86 s each on 16 vCPUs (AMD EPYC).", "RPBE single point on a slab in our DFT code, with a search for lower electronic states, 2 runs (102 to 103 atoms): 57 to 73 s each on 16 vCPUs (AMD EPYC).", "rev-vdW-DF2 force constants of an adsorbate by finite differences in our DFT code (103 atoms): 144 s on 16 vCPUs (AMD EPYC)."]}